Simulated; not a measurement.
{"material": "Pb(001) on ZrN(001) (rock salt structure)", "family": "metal films on conducting carbides and nitrides", "design": {"metal": "Pb(001)", "substrate": "ZrN(001)"}, "interface": "Pb(001) on ZrN(001) (rock salt structure)", "metal_structure": "fcc", "model": "A clean film on a clean face, at 0 K. It is strained to a common cell with at least six of its atoms to a layer, and never to a smaller one or a multiple of that, even where the two lattices match, so it usually meets the face at many different sites. The work of adhesion is the work to part them, or twice the metal's surface energy if that is less. The contact angle follows from it by the Young–Dupré equation.", "method": "r²SCAN+rVV10 with PAW at 450 eV, in the DFT code. The learned potential PET-MAD searched for the face's reconstruction and the film's placing, and DFT relaxed the lowest that it found, with the ceramic's lower half held and the film's outer layers rigid. There is no dipole correction. Each material's crystal and surface energy, and an insulator's band edges, were calculated once beforehand, and aren't among this design's timed runs.", "check_against_measurements": {"summary": "The work of adhesion was compared with published wetting, mostly read at second hand (Samsonov 1980, Xiao 1996, Nicholas 1998, Frage 2002, and others). Nearly all is of liquid drops, whose works were divided by 0.78, the median ratio of the liquids' measured tensions to the calculated surface energies. Only six pairs on these crystals were scored, too few for a verdict. Changes between Ag, Cu, Co and Ni on TiN were 0.89 J/m² off, against 1.68 for predicting none. The one change of substrate was 2.7 J/m² off, against a single doubtful angle for Co on ZrN, so the least change is supported only for a change of metal. On TiN and TiC, Ag, Cu, Co and Sn came out 0.5 to 1.2 J/m² too high. Pairs that reacted in the laboratory or were disputed were left out, though some are allowed here, such as Co on TiC. The angle was not scored, and the height is unchecked. Those six are all on the rock salt structure. Two that were found later, Cu on Mo₂C and Ag on Ti₂SnC, were missed by 0.1 and 0.2 J/m². The second was calculated to wet fully, so its value is just twice silver's surface energy. The other structures are unchecked, as are films of Sb, Bi and compounds.", "properties": {"work of adhesion": {"bar": "missed, with an error in a change of 1.30 J/m² where at most 0.45 was allowed, on 4 independent changes where 8 were needed", "least_change_taken_as_resolved": "1.5 J/m²"}}}, "work_of_adhesion_J_per_m2": 0.93, "work_to_part_J_per_m2": 1.21, "work_to_part_before_sides_relax_J_per_m2": 1.52, "work_to_part_by_PET_MAD_J_per_m2": 0.64, "given_back_as_sides_relax_J_per_m2": {"film": 0.05, "ceramic": 0.26}, "contact_angle_degrees": 0, "metal_surface_energy_J_per_m2": 0.47, "ceramic_surface_energy_mean_of_both_faces_J_per_m2": 1.92, "first_layer_above_highest_ceramic_atom_angstrom": 2.95, "first_layer_to_nearest_ceramic_atom": {"Pb–Zr": {"least_angstrom": 3.2, "mean_angstrom": 3.27, "film_atoms": 8, "film_atoms_near_the_least": 8, "near_means_within_angstrom": 0.35}, "Pb–N": {"least_angstrom": 2.64, "mean_angstrom": 3.34, "film_atoms": 8, "film_atoms_near_the_least": 1, "near_means_within_angstrom": 0.35}}, "in_the_top_angstrom_of_a_cell_of_the_bare_face": "1 N and 1 Zr", "area_angstrom2": 94.3, "film_principal_strains": [-0.02, -0.02], "angle_as_laid_between_film_shortest_in_plane_bond_and_face_shortest_repeat_degrees": 45.0, "k_mesh": [3, 3, 1], "structure_relaxed_by_PET_MAD": {"cell_angstrom": [[9.71, 0.0, 0.0], [0.0, 9.71, 0.0], [0.0, 0.0, 28.817]], "elements": ["Zr", "Zr", "Zr", "Zr", "Zr", "Zr", "Zr", "Zr", "Zr", "N", "N", "N", "N", "N", "N", "N", "N", "N", "Zr", "Zr", "Zr", "Zr", "Zr", "Zr", "Zr", "Zr", "Zr", "N", "N", "N", "N", "N", "N", "N", "N", "N", "Zr", "Zr", "Zr", "Zr", "Zr", "Zr", "Zr", "Zr", "Zr", "N", "N", "N", "N", "N", "N", "N", "N", "N", "Zr", "Zr", "Zr", "Zr", "Zr", "Zr", "Zr", "Zr", "Zr", "N", "N", "N", "N", "N", "N", "N", "N", "N", "Pb", "Pb", "Pb", "Pb", "Pb", "Pb", "Pb", "Pb", "Pb", "Pb", "Pb", "Pb", "Pb", "Pb", "Pb", "Pb", "Pb", "Pb", "Pb", "Pb", "Pb", "Pb", "Pb", "Pb", "Pb", "Pb", "Pb", "Pb", "Pb", "Pb", "Pb", "Pb"], "positions_angstrom": [[1.618, 1.618, 5.649], [1.618, 4.854, 5.649], [1.618, 8.091, 5.649], [4.855, 1.618, 5.649], [4.855, 4.854, 5.649], [4.855, 8.091, 5.649], [8.091, 1.618, 5.649], [8.091, 4.854, 5.649], [8.091, 8.091, 5.649], [0.0, 3.236, 5.5], [0.0, 6.472, 5.5], [0.0, 9.709, 5.5], [3.237, 3.236, 5.5], [3.237, 6.472, 5.5], [3.237, 9.709, 5.5], [6.473, 3.236, 5.5], [6.473, 6.472, 5.5], [6.473, 9.709, 5.5], [0.0, 0.0, 7.828], [0.0, 3.236, 7.828], [0.0, 6.473, 7.828], [3.236, 0.0, 7.828], [3.236, 3.236, 7.828], [3.236, 6.473, 7.828], [6.473, 0.0, 7.828], [6.473, 3.236, 7.828], [6.473, 6.473, 7.828], [1.618, 1.618, 7.828], [1.618, 4.855, 7.828], [1.618, 8.091, 7.828], [4.855, 1.618, 7.828], [4.855, 4.855, 7.828], [4.855, 8.091, 7.828], [8.091, 1.618, 7.828], [8.091, 4.855, 7.828], [8.091, 8.091, 7.828], [1.618, 1.62, 10.105], [1.617, 4.856, 10.104], [1.618, 8.093, 10.104], [4.854, 1.619, 10.1], [4.853, 4.854, 10.106], [4.853, 8.095, 10.106], [8.087, 1.62, 10.106], [8.09, 4.855, 10.104], [8.089, 8.093, 10.104], [0.001, 3.236, 10.231], [0.002, 6.474, 10.21], [0.002, 0.002, 10.231], [3.238, 3.237, 10.217], [3.24, 6.474, 10.231], [3.238, 0.002, 10.217], [6.474, 3.237, 10.217], [6.474, 6.474, 10.231], [6.474, 0.002, 10.218], [-0.001, 9.717, 12.424], [-0.001, 3.232, 12.427], [0.001, 6.475, 12.407], [3.224, 9.702, 12.43], [3.224, 3.248, 12.428], [3.244, 6.475, 12.428], [6.484, 9.699, 12.433], [6.483, 3.25, 12.431], [6.465, 6.474, 12.425], [1.633, 1.619, 12.37], [1.614, 4.862, 12.386], [1.615, 8.087, 12.387], [4.854, 1.62, 12.362], [4.855, 4.842, 12.372], [4.856, 8.107, 12.372], [8.077, 1.619, 12.373], [8.098, 4.86, 12.388], [8.097, 8.089, 12.386], [12.15, 4.008, 15.534], [9.672, 1.648, 15.579], [12.131, 8.971, 15.531], [9.681, 6.483, 15.688], [7.199, 4.041, 15.543], [14.554, 1.62, 15.031], [7.215, 8.943, 15.554], [14.508, 6.492, 15.582], [14.529, 4.055, 17.993], [12.117, 1.639, 17.991], [14.526, 8.94, 17.987], [12.096, 6.498, 18.076], [9.669, 4.068, 18.076], [7.227, 1.642, 17.989], [9.668, 8.929, 18.081], [7.242, 6.499, 18.09], [12.06, 4.092, 20.84], [9.633, 1.664, 20.84], [12.06, 8.946, 20.84], [9.633, 6.519, 20.84], [7.206, 4.092, 20.84], [14.488, 1.664, 20.84], [7.206, 8.946, 20.84], [14.488, 6.519, 20.84], [14.488, 4.092, 23.317], [12.06, 1.664, 23.317], [14.488, 8.946, 23.317], [12.06, 6.519, 23.317], [9.633, 4.092, 23.317], [7.206, 1.664, 23.317], [9.633, 8.946, 23.317], [7.206, 6.519, 23.317]]}, "structure_relaxed_by_DFT": {"cell_angstrom": [[9.71, 0.0, 0.0], [0.0, 9.71, 0.0], [0.0, 0.0, 28.817]], "elements": ["Zr", "Zr", "Zr", "Zr", "Zr", "Zr", "Zr", "Zr", "Zr", "N", "N", "N", "N", "N", "N", "N", "N", "N", "Zr", "Zr", "Zr", "Zr", "Zr", "Zr", "Zr", "Zr", "Zr", "N", "N", "N", "N", "N", "N", "N", "N", "N", "Zr", "Zr", "Zr", "Zr", "Zr", "Zr", "Zr", "Zr", "Zr", "N", "N", "N", "N", "N", "N", "N", "N", "N", "Zr", "Zr", "Zr", "Zr", "Zr", "Zr", "Zr", "Zr", "Zr", "N", "N", "N", "N", "N", "N", "N", "N", "N", "Pb", "Pb", "Pb", "Pb", "Pb", "Pb", "Pb", "Pb", "Pb", "Pb", "Pb", "Pb", "Pb", "Pb", "Pb", "Pb", "Pb", "Pb", "Pb", "Pb", "Pb", "Pb", "Pb", "Pb", "Pb", "Pb", "Pb", "Pb", "Pb", "Pb", "Pb", "Pb"], "positions_angstrom": [[1.618, 1.618, 5.649], [1.618, 4.854, 5.649], [1.618, 8.091, 5.649], [4.855, 1.618, 5.649], [4.855, 4.854, 5.649], [4.855, 8.091, 5.649], [8.091, 1.618, 5.649], [8.091, 4.854, 5.649], [8.091, 8.091, 5.649], [0.0, 3.236, 5.5], [0.0, 6.472, 5.5], [0.0, 9.709, 5.5], [3.237, 3.236, 5.5], [3.237, 6.472, 5.5], [3.237, 9.709, 5.5], [6.473, 3.236, 5.5], [6.473, 6.472, 5.5], [6.473, 9.709, 5.5], [0.0, 0.0, 7.828], [0.0, 3.236, 7.828], [0.0, 6.473, 7.828], [3.236, 0.0, 7.828], [3.236, 3.236, 7.828], [3.236, 6.473, 7.828], [6.473, 0.0, 7.828], [6.473, 3.236, 7.828], [6.473, 6.473, 7.828], [1.618, 1.618, 7.828], [1.618, 4.855, 7.828], [1.618, 8.091, 7.828], [4.855, 1.618, 7.828], [4.855, 4.855, 7.828], [4.855, 8.091, 7.828], [8.091, 1.618, 7.828], [8.091, 4.855, 7.828], [8.091, 8.091, 7.828], [1.616, 1.618, 10.092], [1.619, 4.854, 10.097], [1.619, 8.092, 10.097], [4.855, 1.618, 10.104], [4.855, 4.858, 10.092], [4.855, 8.089, 10.093], [8.094, 1.618, 10.094], [8.091, 4.854, 10.097], [8.09, 8.092, 10.097], [-0.0, 3.235, 10.214], [-0.001, 6.474, 10.186], [-0.0, 0.002, 10.216], [3.235, 3.238, 10.189], [3.238, 6.473, 10.213], [3.235, -0.001, 10.19], [6.475, 3.238, 10.19], [6.471, 6.473, 10.216], [6.475, -0.002, 10.191], [0.002, 9.722, 12.439], [0.002, 3.226, 12.438], [-0.001, 6.474, 12.404], [3.229, 9.703, 12.422], [3.23, 3.244, 12.421], [3.247, 6.472, 12.438], [6.48, 9.703, 12.423], [6.48, 3.244, 12.422], [6.461, 6.473, 12.439], [1.623, 1.619, 12.331], [1.604, 4.87, 12.342], [1.605, 8.077, 12.344], [4.858, 1.617, 12.308], [4.855, 4.85, 12.332], [4.855, 8.098, 12.334], [8.084, 1.619, 12.335], [8.105, 4.867, 12.345], [8.104, 8.079, 12.347], [12.065, 4.089, 15.378], [9.658, 1.652, 15.454], [12.068, 8.929, 15.403], [9.659, 6.502, 15.6], [7.224, 4.086, 15.421], [14.517, 1.644, 14.948], [7.224, 8.93, 15.441], [14.506, 6.503, 15.456], [14.503, 4.072, 17.719], [12.088, 1.654, 17.709], [14.505, 8.941, 17.741], [12.062, 6.507, 17.971], [9.655, 4.097, 17.976], [7.22, 1.653, 17.75], [9.654, 8.917, 17.986], [7.243, 6.506, 17.993], [12.082, 4.077, 20.59], [9.655, 1.65, 20.59], [12.082, 8.932, 20.59], [9.655, 6.505, 20.59], [7.227, 4.077, 20.59], [14.51, 1.65, 20.59], [7.227, 8.932, 20.59], [14.51, 6.505, 20.59], [14.51, 4.077, 23.067], [12.082, 1.65, 23.067], [14.51, 8.932, 23.067], [12.082, 6.505, 23.067], [9.655, 4.077, 23.067], [7.227, 1.65, 23.067], [9.655, 8.932, 23.067], [7.227, 6.505, 23.067]]}, "work_of_adhesion_is_capped": "The calculated work to part is larger than the metal's own work of cohesion, so the work of adhesion is the latter. The work to part is the interface's, and a margin of under about 0.1 J/m² doesn't settle which would break first.", "run_times": ["search of a film's placings with PET-MAD (104 atoms): 55 s on 16 vCPUs (AMD EPYC).", "r²SCAN+rVV10 relaxation of a slab, 5 runs (32 to 104 atoms): 37 to 170 s each on 16 vCPUs (AMD EPYC, Intel Xeon)."]}